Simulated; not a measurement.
{"formula": "RuCuGa2", "space_group": "Cmme", "property": "electric field gradients and quadrupole couplings", "method": {"name": "r²SCAN", "program": "dft", "known_error": "In our tests on 74 crystals, 83 quadrupole couplings of various elements lay typically 10% from the measured ones, and within 25% four times in five, though small ones can be far off."}, "notes": ["The gradients are for atoms at rest. Vzz is the tensor's principal value of largest size. A coupling is the size of eQVzz/h, for the isotope's tabulated quadrupole moment Q (Stone, IAEA, INDC(NDS)-0833, 2021). A site's number counts its element's sites in the structure's order."], "caution": "Some of these results are doubtful; see the notes after them.", "values": {"sites": {"Ru": {"Vzz_1e21_V_per_m2": -7.7, "asymmetry": 0.18, "isotope": "101Ru", "quadrupole_coupling_size_MHz": 85.7, "highest_NQR_line_MHz": 25.5}, "Cu": {"Vzz_1e21_V_per_m2": 1.89, "asymmetry": 0.2, "Vzz_axis": "along c (towards a neighbouring Ga)", "isotope": "63Cu", "quadrupole_coupling_size_MHz": 10.1, "highest_NQR_line_MHz": 5.07}, "Ga1": {"Vzz_1e21_V_per_m2": -5.17, "asymmetry": 0.42, "isotope": "69Ga", "quadrupole_coupling_size_MHz": 21.4, "highest_NQR_line_MHz": 11.0}, "Ga2": {"Vzz_1e21_V_per_m2": 7.36, "asymmetry": 0.04, "isotope": "69Ga", "quadrupole_coupling_size_MHz": 30.4, "highest_NQR_line_MHz": 15.2}}}, "structure": {"cell": {"a": 5.018, "b": 8.276, "c": 5.155}, "sites": [["Ru", "4g", 0, 0.25, 0.3118], ["Cu", "4a", 0.25, 0, 0], ["Ga", "4b", 0.25, 0, 0.5], ["Ga", "4g", 0, 0.25, 0.8195]], "relaxed_in": "r²SCAN", "starting_structure": "a calculated one, made by putting other elements into a structure from the Materials Project or the Crystallography Open Database and relaxing it with the learned potential PET-OMat"}, "ground_state": {"method": "r²SCAN", "program": "dft", "energy_above_hull_meV_per_atom": 45, "magnetic_order": "none"}, "notes_on_the_results": {"notes": ["By Löwdin's projections, Cu's d orbitals hold 9.72 electrons, and dxy + dx²−y² − (dxz + dyz)/2 − dz² is +0.01, with z along the axis of Vzz. These counts move charge from anions to cations, so they compare only between sites with like neighbours, and to about 0.03 electron. A positive imbalance makes Vzz more positive, but uneven p orbitals, which aren't counted, often outweigh it.", "At Ru, Ga1 and Ga2, a coarser mesh of k-points may change the gradient by up to a quarter, or by 0.04 × 10²¹ V/m² where it is small."]}, "run_times": {"this_property": ["r²SCAN single point with electric field gradients, 2 runs (8 atoms): 18 s (1,800 k-points) and 29 s (4,212 k-points) on 16 vCPUs (AMD EPYC).", "r²SCAN single point (8 atoms, 800 k-points): 43 s on 4 vCPUs (AMD EPYC).", "Together these used 15 vCPU-minutes."]}}